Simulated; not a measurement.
{"formula": "Ti2IrGa3", "space_group": "P6_3/mmc", "property": "electric field gradients and quadrupole couplings", "method": {"name": "r²SCAN", "program": "dft", "known_error": "These runs use the DFT code's usual PAW data, as the ground state did."}, "notes": ["The gradients are for atoms at rest. Vzz is the tensor's principal value of largest size. A coupling is the size of eQVzz/h, for the isotope's tabulated quadrupole moment Q (Stone, IAEA, INDC(NDS)-0833, 2021). A site's number counts its element's sites in the structure's order.", "Spin–orbit coupling is left out, which can move the gradients at and beside Ir. In our tests it moved some heavy elements' by next to nothing, and Bi's in Bi₂Se₃ by over half.", "The gradients are those of the magnetic state, whose order, uneven filling of the orbitals or slight distortion can give a site a gradient or an asymmetry that the structure's symmetry forbids. Where it makes a site's atoms differ, the largest is given. An NQR line leaves out the hyperfine field of that order, which would split it."], "caution": "Some of these results are doubtful; see the notes after them.", "structure": {"cell": {"a": 4.313, "c": 11.505}, "sites": [["Ti", "4e", 0, 0, 0.1321], ["Ir", "2c", "1/3", "2/3", 0.25], ["Ga", "2d", "1/3", "2/3", 0.75], ["Ga", "4f", "1/3", "2/3", 0.0255]], "relaxed_in": "r²SCAN", "starting_structure": "a calculated one from the Alexandria database"}, "values": {"sites": {"Ti": {"Vzz_1e21_V_per_m2": -3.69, "asymmetry": 0.04, "isotope": "49Ti", "quadrupole_coupling_size_MHz": 22.1, "highest_NQR_line_MHz": 4.73}, "Ir": {"Vzz_1e21_V_per_m2": 7.57, "asymmetry": 0.06, "Vzz_axis": "along c (towards a neighbouring Ga)", "isotope": "191Ir", "quadrupole_coupling_size_MHz": 149, "highest_NQR_line_MHz": 74.7}, "Ga1": {"Vzz_1e21_V_per_m2": 16.5, "asymmetry": 0.0, "isotope": "69Ga", "quadrupole_coupling_size_MHz": 68.1, "highest_NQR_line_MHz": 34.0}, "Ga2": {"Vzz_1e21_V_per_m2": -0.63, "asymmetry": 0.2, "isotope": "69Ga", "quadrupole_coupling_size_MHz": 2.61, "highest_NQR_line_MHz": 1.31}}}, "ground_state": {"method": "r²SCAN", "program": "dft", "energy_above_hull_meV_per_atom": 19, "magnetic_order": "antiferromagnetic"}, "notes_on_the_results": {"notes": ["By Löwdin's projections in the DFT code, Ir's d orbitals hold 8.03 electrons, and dxy + dx²−y² − (dxz + dyz)/2 − dz² is +0.03, with z along the axis of Vzz. These counts move charge from anions to cations, so they compare only between sites with like neighbours, and to about 0.03 electron. A positive imbalance makes Vzz more positive, but uneven p orbitals, which aren't counted, often outweigh it.", "The gradient at Ir is less sure than the known error says.", "At Ti, Ga1 and Ga2, a coarser mesh of k-points may change the gradient by up to a quarter, or by 0.04 × 10²¹ V/m² where it is small.", "The remaining notes are on the crystal's structure and ground state.", "Only some starts reach its moments, and DFT often gives such a metal moments that the real one lacks, so this one's may not be real."]}, "run_times": {"this_property": ["r²SCAN single point with electric field gradients (24 atoms, 480 k-points, spin-polarised): 1.7 min on 16 vCPUs (Intel Xeon).", "r²SCAN single point with electric field gradients on a coarser k-mesh as a check (24 atoms, 240 k-points, spin-polarised): 1.7 min on 16 vCPUs (Intel Xeon).", "r²SCAN single point (24 atoms, 240 k-points, spin-polarised): 86 s on 16 vCPUs (AMD EPYC).", "Together these used 76 vCPU-minutes."]}}